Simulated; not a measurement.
{"step": "Al(CH3)2Cl* → Al(CH3)Cl* + CH3*", "covered_by": "CH3*, 8 in the cell, or 7.8 a nm²", "face": "IrAl(110)", "about": "Part of a network of reactions for the thermal atomic layer deposition of IrAl on itself. The slab was cut from the crystal at rev-vdW-DF2's lattice (a = 3.006 Å), and is 6.5 Å thick, with its lowest 50% of atoms held and Al and Ir outermost. In rev-vdW-DF2 it had the lowest surface energy, by only 1 to 3%, of 8 endings of 5 low-index faces that aren't polar, each in its smallest cell, at chemical potentials midway between those of the film's equilibria with its two neighbouring solids. In rev-vdW-DF2's tests of this slab with Cl, CO and an adatom, a finer k-mesh than the energies' moved an energy of adsorption by up to 0.04 eV (2.2%), a wider cell (where the site was the same) by 0.02 eV (1.0%), and more held layers by 0.08 eV (4.1%), where the percentages are of those energies' mean size.", "method": "Plane-wave PAW DFT in our DFT code. rev-vdW-DF2 made the structures and vibrations, from starts that learned potentials proposed, and r²SCAN+rVV10, optB88-vdW and RPBE are single points on those structures. optB88-vdW is close kin to rev-vdW-DF2, so their agreement shows little. RPBE has no dispersion, so it binds large fragments too weakly, to the slab and to each other. A star marks what is adsorbed. Energies are electronic, with no zero-point energy unless they say so. PET-MAD ran with D3 dispersion. The slab is Al32Ir32, with its lowest 32 atoms held, in a cell of 1.02 nm² by 25 Å, with a dipole correction. Its k-mesh is 2×2 shifted for structures and 3×3 for energies, which are extrapolated from a Gaussian smearing of 0.2 eV. Each energy had a search for lower electronic states. rev-vdW-DF2's also tested for a magnet, and the other methods have spin only where it found one. In a bond or a structure the slab's atoms are marked (s) and the layer's (l), and z is from the slab's highest atom under the layer alone. Atoms count as bonded within 1.22 times the sum of their covalent radii plus 0.1 Å, and hollows of different stacking aren't told apart. Wavenumbers are with the slab held still, so by the reduced mass the stretch of a bond to one of its atoms is too low, by up to about half where that atom is much the lighter. The layer is held still too, so the stretch of a heavy atom's bond to one of its light atoms can be several times too low. The layer's copies are spectators, and whatever the equation names is added to them. Every structure has that same count, which stay whole on the slab but are arranged anew, and its energy is taken against the layer alone, as its own search arranged it, which needn't be the lowest way. What is added can squeeze the spectators into the rest of a small cell, which can cost more than on a wide face at this coverage. Only a metal atom that is added, bare or in a complex, may bond to spectators, and not if one of its ligands is their like. Any other bond to one counts as another species, and so as another step. Whether such a layer would form, or last at a process's temperature, isn't tested here. Each reactant and product is at its lowest found, in a cell of its own with the whole layer. But Al(CH3)2Cl* was sought by landing the free molecule, so a lower form may lie behind a barrier. A path may pass through such a form, and the values still count from the given one.", "the_layer_alone_in_rev-vdW-DF2": {"copies_by_their_bonds": {"C to 1 Ir": 8}}, "search": "The learned potential PET-MAD began 36 scans and 80 guesses with the bonds half made, tried tops in 96 further arrangements of the spectators, and refined the lowest. DFT tried 3 of its lowest paths, and a lower one may exist. Moves between sites, of the spectators too, are taken to be faster than the step.", "known_errors": ["Against 15 barriers of small molecules on Ru, Rh, Ir and NiAl, derived from measurements (three are those of functionals that match molecular beams, one of them RPBE), the mean absolute error was 0.41 eV (46% of the mean size) in rev-vdW-DF2, 0.50 (55%) in r²SCAN+rVV10, 0.35 (39%) in optB88-vdW and 0.16 (18%) in RPBE. On average rev-vdW-DF2 put the 7 from the gas 0.56 eV (77%) too low, the 5 splittings on the surface 0.29 eV (31%) too low and the 3 recombinations 0.28 eV (22%) too high. In rev-vdW-DF2, 29 differences between them of over 0.2 eV (0.87 on average) were 58% off, and 86% had the right sign. So rev-vdW-DF2 missed our pass mark (0.2 eV and 25%, with differences under 50% off and 85% right in sign). RPBE met it. Trends between faces are barely tested. No measured case had a halogen, a precursor or a large ligand, or was on Mo or a silicide.", "In all 26 whole reactions that were checked against tabulated enthalpies (of metal halides, carbonyls and RuO₄), all four methods put the way from the gaseous precursor to the film too far uphill, by a mean 1.6 to 1.9 eV a molecule (47% to 57% of the mean size). Their spread doesn't show this error, and how it's shared among the steps is unknown.", "That check is of clean faces. Among spectators only two values were checked, water's binding among O on Ru and CO's barrier to burning among O on Rh (with 0.44 of a layer, against the measured 0.5), and the mean absolute error was 0.18 eV (20% of the mean size) in rev-vdW-DF2, 0.33 (37%) in r²SCAN+rVV10, 0.18 (21%) in optB88-vdW and 0.27 (30%) in RPBE. These are too few for a pass.", "A lower arrangement may exist. A fragment that is no step's reactant has seldom had such a start.", "Of 161 random states and tops on covered faces, a search twice as long from another seed found one lower by over 0.1 eV for 29 (18%), by 1.12 eV at most, and only a higher one for 25. It found one for 1 of the 2 that had none.", "In 14 random cases with no spin in the narrower cells, VASP's r²SCAN+rVV10 gave the saddles' heights over their two ends within 0.008 eV of this program's on average (1.0% of their mean size), and 0.04 eV at worst."], "outcome": "The top is a saddle that was converged on DFT's forces, with a negative curvature along its mode. DFT relaxations from its two sides gave the structures before and after it. Those could stop at 0.05 eV/Å, so either may be a shelf and no true minimum.", "top_above_the_reactants_eV": {"covered": {"rev-vdW-DF2": 2.47, "r²SCAN+rVV10": 2.14, "optB88-vdW": 2.6, "RPBE": 3.24, "range": "1.10 eV, 42% of their mean size (0.46 eV without RPBE)"}}, "top_above_the_free_molecule_eV": {"covered": {"rev-vdW-DF2": 1.88, "r²SCAN+rVV10": 1.38, "optB88-vdW": 1.91, "RPBE": 3.49, "range": "2.11 eV, 97% of their mean size (0.53 eV without RPBE)", "signs": "agree"}}, "rates": {"about": "By transition-state theory, at kT/h over the highest in free energy of the top and the two sides, with no tunnelling, diffusion or count of equivalent paths. Where two fragments meet, a constant is per site, and is to be multiplied by both coverages. The adsorbate's atoms vibrate harmonically on a rigid slab, with imaginary modes and those under 50 cm⁻¹ raised to that, which understates the entropy of what is loosely bound. They leave out the layer's own vibrations and the entropy of its arrangements. The products apart have no energy here, so no rise to them is counted.", "°C": [200, 300, 400], "forward": {"rev-vdW-DF2_zero_point_change_to_the_top_eV": -0.02, "rev-vdW-DF2_prefactor_over_the_top_at_300_°C_per_s": "1.9e+11", "log10_rate_constant_per_s": {"rev-vdW-DF2": [-14.8, -10.3, -7.0], "r²SCAN+rVV10": [-11.4, -7.4, -4.6], "optB88-vdW": [-16.2, -11.4, -8.0], "RPBE": [-23.0, -17.0, -12.8], "range": [11.6, 9.6, 8.2], "range_without_RPBE": [4.8, 4.0, 3.4]}}, "from_the_gas": {"about": "Of an ideal gas that is trapped at every collision, and then either leaves or takes this step, on 15 sites a nm². It assumes a free way to where the path begins, which may be a ready hole in the layer, so the real chance may be orders of magnitude lower.", "collisions_per_site_and_s_at_10_Pa": [8400.0, 7600.0, 7000.0], "log10_chance_per_collision_if_the_way_in_is_free": {"rev-vdW-DF2": [-26.5, -22.8, -20.2], "r²SCAN+rVV10": [-21.2, -18.5, -16.5], "optB88-vdW": [-26.8, -23.1, -20.4], "RPBE": [-43.6, -37.0, -32.2], "range": [22.4, 18.5, 15.7], "range_without_RPBE": [5.6, 4.6, 3.9]}}}, "in_rev-vdW-DF2": {"apart": {"Al(CH3)2Cl*": "it lies clear of the slab", "CH3*": "C to 1 Ir"}, "along_the_path": {"before": {"eV_against_the_top_on_the_structures_mesh": -1.87, "parting_Al1–C6_Å": 1.96, "bonded": "it lies clear of the slab"}, "top": {"eV_against_the_top_on_the_structures_mesh": 0.0, "parting_Al1–C6_Å": 2.98, "bonded": "Al to 1 Ir"}, "after": {"eV_against_the_top_on_the_structures_mesh": -0.33, "parting_Al1–C6_Å": 4.45, "bonded": "Al to 1 Ir"}}, "at_the_top": {"bonds_to_the_slab_Å": {"Al1–Ir(s)": [2.52]}, "own_bonds_Å": {"Al1–C2": 2.0, "Al1–Cl10": 2.2}, "bader_charge_e": 0.53, "bader_charges_e": {"Al1": 2.06, "C2": -0.67, "C6": -0.15, "Cl10": -0.81}, "work_function_eV": {"the_layer_alone": 4.68, "with_it": 4.72}, "moment_of_the_cell_μB": 0.94, "wavenumbers_cm-1": "130i 87 87 108 113 139 153 188 219 247 262 335 407 431 472 564 654 676 814 1176 1360 1378 1404 1419 2941 3003 3016 3030 3167 3175", "to_the_nearest_spectators_Å": ["H4–H(l) 2.11", "Al1–H(l) 2.25", "C2–H(l) 2.33"]}}, "notes": ["Al(CH3)2Cl* is bound differently on the clean face (Al to 2 Al and 2 Ir; C to 1 Ir; Cl to 1 Al), so the two faces' values are of unlike states.", "The clean face's top is no saddle.", "The top's structure and vibrations were found without spin. Its single point has spin, which lowers it by 0.21 eV in rev-vdW-DF2.", "In RPBE the reactant lies above the free molecule at this structure, so barriers and rates from that state mean little there."], "doubts": ["Some of these results are doubtful; see the notes after them."], "notes_on_the_results": {"doubts": ["The top has a force of 0.47 eV/Å in the run that gave its energy."]}, "run_times": ["a search for a fragment's layers with the learned potential PET-MAD (120 atoms): 3,620 s on 16 vCPUs (AMD EPYC).", "anneals by molecular dynamics, and relaxations with a learned potential, and not DFT (96 atoms): 105 s on one shared H100.", "relaxations with a learned potential, and not DFT (96 atoms): 1 s on one shared H100.", "rev-vdW-DF2 relaxation of a slab in our DFT code, 4 runs (96 atoms): 58 to 93 s each on 16 vCPUs (AMD EPYC).", "rev-vdW-DF2 single point on a slab in our DFT code, with a search for lower electronic states, 4 runs (96 to 106 atoms): 22 to 1,337 s each on 16 vCPUs (AMD EPYC, Intel Xeon).", "a search for a fragment's poses with the learned potential PET-MAD (74 atoms): 494 s on 16 vCPUs (AMD EPYC).", "a search for a step's saddles with the learned potential PET-MAD, 2 runs (74 to 106 atoms): 607 to 4,910 s each on 16 vCPUs (Intel Xeon).", "a search for a fragment's poses among spectators with the learned potential PET-MAD (106 atoms): 725 s on 16 vCPUs (Intel Xeon).", "rev-vdW-DF2 search for a saddle and its ends in our DFT code, with the learned potential PET-MAD choosing the steps, 2 runs (106 atoms): 845 to 13,325 s each on 16 vCPUs (AMD EPYC, Intel Xeon).", "r²SCAN+rVV10 single point on a slab in our DFT code, with a search for lower electronic states (96 atoms): 116 s on 16 vCPUs (AMD EPYC).", "optB88-vdW single point on a slab in our DFT code, with a search for lower electronic states (96 atoms): 120 s on 16 vCPUs (Intel Xeon).", "RPBE single point on a slab in our DFT code, with a search for lower electronic states (96 atoms): 44 s on 16 vCPUs (Intel Xeon).", "r²SCAN+rVV10 single point on a slab in our DFT code, with a search for lower electronic states (106 atoms): 121 s on 32 vCPUs (AMD EPYC).", "optB88-vdW single point on a slab in our DFT code, with a search for lower electronic states (106 atoms): 148 s on 32 vCPUs (AMD EPYC).", "RPBE single point on a slab in our DFT code, with a search for lower electronic states (106 atoms): 111 s on 32 vCPUs (AMD EPYC).", "rev-vdW-DF2 force constants of an adsorbate by finite differences in our DFT code, 2 runs (106 atoms): 525 to 712 s each on 16 vCPUs (Intel Xeon)."]}